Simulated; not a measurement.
{"formula": "HfSeS", "space_group": "P3m1", "property": "lattice thermal conductivity", "of": {"temperature_K": 600}, "method": {"name": "the phonons' Boltzmann equation with three-phonon, four-phonon and isotope scattering, and wave-like tunnelling between branches, on forces from r²SCAN+rVV10", "program": "The DFT code, phono3py 4.13 and FourPhonon 1.3, with our own scripts for the force constants", "known_error": "In our test of r²SCAN+rVV10 near 300 K on 14 crystals of layers or chains, and none of molecules, it was typically a factor of 1.4 from the measured value, and mostly too high."}, "notes": ["Se and S are ordered here on sites with like surroundings, over which a real sample may mix them at random. The conductivity is the ordered model's. Scattering by disorder is left out, so the disordered alloy's may be several times lower, above all where it mixes unlike masses.", "The conductivity is a mean over directions, for the perfect lattice as it is at 0 K, whether or not that survives to this temperature.", "The force constants were fitted to the forces in 128 randomly displaced supercells, with Born charges found by perturbation theory with r²SCAN.", "Across weak bonds the value is the least sure: in three layered crystals, other random supercells moved it by 11 to 24%, and the ratio of the best direction to the worst by up to 37%.", "The strongest bonds set the cubic forces' share, which says little of a loosely held atom.", "The carriers' medians are weighted by the heat that each mode carries, and that of the free path needn't be the product of the other two. These medians follow whichever modes still carry the heat, so more scattering can raise them.", "The carriers' speed along a direction is only its part that way, and the figures that name no direction are of the mean.", "Branches are counted from the lowest at each wavevector.", "The phonons' mesh has 5,733 wavevectors, and a listed mode's share of the heat is that of all its equivalent wavevectors together. The modes nearest Γ also stand for the longer waves that the mesh misses, so their shares, and those of the lowest frequencies, depend on the mesh.", "Tunnelling between branches is in the conductivity, and is left out of the shares of the heat and of the medians.", "The grains' walls are taken to scatter every phonon. The values by axis within one grain include tunnelling.", "Wavevectors q are in the reciprocal axes of the conventional cell.", "The values leave out spin–orbit coupling.", "The remaining notes are on the crystal's structure and ground state.", "With spin–orbit coupling a gap in r²SCAN+rVV10 is usually too narrow, so it needn't be nearer the real one than the gap without."], "caution": "Some of these results are doubtful; see the notes after them.", "structure": {"cell": {"a": 3.69, "c": 6.051}, "sites": [["Hf", "1a", 0, 0, 0], ["Se", "1b", "1/3", "2/3", 0.2655], ["S", "1c", "2/3", "1/3", 0.7708]], "relaxed_in": "r²SCAN+rVV10", "starting_structure": "a calculated one from the Materials Project"}, "values": {"conductivity_W_per_m_K": 4.8, "conductivity_by_axis_W_per_m_K": {"a": 6.7, "b": 6.7, "c": 1.1}, "isotopically_pure_conductivity_W_per_m_K": 4.8, "conductivity_in_100_nm_grains_W_per_m_K": 3.1, "conductivity_by_axis_within_one_100_nm_grain_W_per_m_K": {"a": 4.4, "b": 4.4, "c": 0.63}, "frequency_below_which_heat_is_carried_in_100_nm_grains_cm-1": {"50%": 64, "90%": 114}, "percent_of_heat_by_the_lowest_three_branches_in_100_nm_grains": 94, "lattice_thermal_diffusivity_mm2_per_s": 2.8, "isochoric_heat_capacity_MJ_per_m3_K": 1.71, "heat_carriers": {"median_free_path_nm": 33, "median_speed_km_per_s": 2.8, "median_lifetime_ps": 11, "percent_of_heat_capacity_that_carries_half_the_heat": 1.7}, "heat_carriers_along_the_best_direction": {"median_speed_km_per_s": 2.2, "median_lifetime_ps": 8.9, "percent_of_heat_capacity_that_carries_half_the_heat": 1.0}, "heat_carriers_along_the_worst_direction": {"median_speed_km_per_s": 1.3, "median_lifetime_ps": 41, "percent_of_heat_capacity_that_carries_half_the_heat": 0.16}, "frequency_below_which_heat_is_carried_cm-1": {"50%": 42, "90%": 105}, "percent_of_heat_by_frequency_cm-1": {"0 to 20": 10, "20 to 40": 38, "40 to 60": 14, "60 to 80": 9, "80 to 100": 16, "100 to 120": 7, "120 to 140": 1, "over 140": 4}, "percent_of_heat_by_branch": {"1": 16, "2": 25, "3": 55, "4": 1, "5": 1, "6": 0, "7 to 9": 2}, "modes_that_carry_the_most_heat": [{"branch": 3, "at": "q = (1/21, 0, 0)", "equivalent_wavevectors": 6, "frequency_cm-1": 22, "speed_km_per_s": 4.4, "lifetime_ps": 110, "percent_of_heat": 5.5}, {"branch": 3, "at": "q = (1/21, 0, 1/13)", "equivalent_wavevectors": 6, "frequency_cm-1": 22, "speed_km_per_s": 4.2, "lifetime_ps": 140, "percent_of_heat": 5.3}, {"branch": 3, "at": "q = (0, 1/21, 1/13)", "equivalent_wavevectors": 6, "frequency_cm-1": 23, "speed_km_per_s": 4.2, "lifetime_ps": 73, "percent_of_heat": 2.8}, {"branch": 2, "at": "q = (1/21, 0, 0)", "equivalent_wavevectors": 6, "frequency_cm-1": 14, "speed_km_per_s": 2.8, "lifetime_ps": 81, "percent_of_heat": 1.6}, {"branch": 3, "at": "q = (1/21, 0, 2/13)", "equivalent_wavevectors": 6, "frequency_cm-1": 25, "speed_km_per_s": 3.4, "lifetime_ps": 80, "percent_of_heat": 1.6}, {"branch": 3, "at": "q = (1/21, 1/21, 1/13)", "equivalent_wavevectors": 12, "frequency_cm-1": 38, "speed_km_per_s": 4.2, "lifetime_ps": 25, "percent_of_heat": 1.5}, {"branch": 2, "at": "q = (0, 1/21, 1/13)", "equivalent_wavevectors": 6, "frequency_cm-1": 14, "speed_km_per_s": 2.6, "lifetime_ps": 98, "percent_of_heat": 1.4}, {"branch": 3, "at": "q = (1/21, 1/21, 2/13)", "equivalent_wavevectors": 12, "frequency_cm-1": 39, "speed_km_per_s": 4.0, "lifetime_ps": 23, "percent_of_heat": 1.1}], "heat_capacity_weighted_anharmonic_linewidth_percent_of_frequency": 6.6, "cubic_forces_at_classical_thermal_displacements_percent_of_harmonic": 24, "four_phonon_percent_of_heat_carrying_phonons_scattering": 12, "tunnelling_percent_of_conductivity": 2}, "ground_state": {"method": "r²SCAN+rVV10", "program": "dft", "energy_above_hull_meV_per_atom": 2, "magnetic_order": "none"}, "notes_on_the_results": {"notes": ["The conductivity would be 16% higher without four-phonon scattering, and 7% lower in the relaxation-time approximation.", "Our own correction for the longest sound waves, which phono3py's mesh samples poorly, gives 8% of the conductivity.", "By the fitted force constants, the lowest optical mode at Γ is 116 cm⁻¹, moving the atoms mostly perpendicular to c, with 61% of its kinetic energy on Se and 36% on Hf; and the lowest mode of the waves that double the cell, at A, is 21 cm⁻¹, moving the atoms mostly perpendicular to c, with 64% of its kinetic energy on Hf, 25% on Se and 10% on S. Under 40 cm⁻¹ the fit can be off by tens of cm⁻¹, and can hide a weak instability. A mode can be low because its atoms are heavy, so these shares needn't show which atom is held most loosely.", "At 600 K its phonons are strongly damped. Heat then also shifts their frequencies, which is left out, and can change the value by a third or more.", "A separate calculation of its harmonic spectrum, by frozen waves, found no imaginary mode at its own wavevectors.", "The remaining notes are on the crystal's structure and ground state.", "At its size, the gap in r²SCAN+rVV10 is typically 20 to 40% too narrow, by our tests, and can be under half the real one."]}, "run_times": {"this_property": ["Drawing of randomly displaced supercells: 1 s on 4 vCPUs (AMD EPYC).", "r²SCAN+rVV10 single point, 51 runs: from 7 s (27 atoms, 12 k-points) to 52 s (30 atoms, 3×3×3 k-mesh) on 16 vCPUs, summing to 11 min.", "r²SCAN+rVV10 single point, 81 runs: from 10 s (21 atoms, 10 k-points) to 57 s (30 atoms, 2×2×2 k-mesh) on 4 vCPUs, summing to 31 min.", "r²SCAN DFPT permittivity and Born charges with their ground state (3 atoms, 243 k-points, 1,125-point k-mesh for the density and further k-points of its own for the field's response): 1.8 min on 4 vCPUs (Intel Xeon Platinum 8259CL).", "phono3py and FourPhonon, phonon Boltzmann transport with three-phonon scattering and randomly sampled four-phonon processes, after a fit of force constants to given forces (3 atoms, 5,733 three-phonon q-points): 7.3 min on 16 vCPUs (AMD EPYC).", "Together these used 7.0 vCPU-hours."]}}